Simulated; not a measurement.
{"formula": "Sr2RhZrO6", "space_group": "P-1", "property": "electric field gradients and quadrupole couplings", "method": {"name": "r²SCAN", "program": "dft", "known_error": "In our tests on 74 crystals, none a known magnet or with a U, 83 quadrupole couplings lay typically 10% from the measured ones, but small ones can be far off, and in four salts with nearly degenerate d orbitals Fe's Mössbauer splittings were mostly 1.6 to 3 times too large."}, "notes": ["The gradients are for atoms at rest. Vzz is the tensor's principal value of largest size. A coupling is the size of eQVzz/h, for the isotope's tabulated quadrupole moment Q (Stone, IAEA, INDC(NDS)-0833, 2021). A site's number counts its element's sites in the structure's order.", "The gradients are those of the magnetic state, whose order, uneven filling of the orbitals or slight distortion can give a site a gradient or an asymmetry that the structure's symmetry forbids. Where it makes a site's atoms differ, the largest is given. An NQR line leaves out the hyperfine field of that order, which would split it.", "The remaining notes are on the crystal's structure and ground state.", "The crystal's structure is within 0.1 Å of space group C2/m.", "Without a U, r²SCAN can turn an insulating oxide or halide with moments into a metal.", "r²SCAN can give a metal moments that are too large, or that the real one lacks, and can choose the wrong order."], "caution": "Some of these results are doubtful; see the notes after them.", "structure": {"cell": {"a": 5.666, "b": 5.664, "c": 5.673, "alpha": 60.14, "beta": 60.51, "gamma": 59.95}, "sites": [["Sr", "2i", 0.2526, 0.2508, 0.2449], ["Rh", "1a", 0, 0, 0], ["Zr", "1h", 0.5, 0.5, 0.5], ["O", "2i", 0.1886, 0.7594, 0.3001], ["O", "2i", 0.2754, 0.7236, 0.7868], ["O", "2i", 0.2726, 0.2174, 0.7826]], "relaxed_in": "r²SCAN", "starting_structure": "a guess, made by putting other elements into another crystal's structure, and relaxing or resizing it with learned potentials"}, "values": {"sites": {"Sr": {"Vzz_1e21_V_per_m2": -2.46, "asymmetry": 0.46, "isotope": "87Sr", "quadrupole_coupling_size_MHz": 18.1, "highest_NQR_line_MHz": 2.97}, "Rh": {"Vzz_1e21_V_per_m2": -1.54, "asymmetry": 0.64}, "Zr": {"Vzz_1e21_V_per_m2": 0.8, "asymmetry": 0.76, "isotope": "91Zr", "quadrupole_coupling_size_MHz": 3.39, "highest_NQR_line_MHz": 0.932}, "O1": {"Vzz_1e21_V_per_m2": 6.91, "asymmetry": 0.17, "Vzz_axis": "towards a neighbouring Rh", "isotope": "17O", "quadrupole_coupling_size_MHz": 4.28, "highest_NQR_line_MHz": 1.28}, "O2": {"Vzz_1e21_V_per_m2": 6.86, "asymmetry": 0.02, "Vzz_axis": "towards a neighbouring Rh", "isotope": "17O", "quadrupole_coupling_size_MHz": 4.24, "highest_NQR_line_MHz": 1.27}, "O3": {"Vzz_1e21_V_per_m2": 6.84, "asymmetry": 0.01, "Vzz_axis": "towards a neighbouring Rh", "isotope": "17O", "quadrupole_coupling_size_MHz": 4.23, "highest_NQR_line_MHz": 1.27}}}, "ground_state": {"method": "r²SCAN", "program": "dft", "energy_above_hull_meV_per_atom": 0, "magnetic_order": "ferromagnetic"}, "notes_on_the_results": {"notes": ["By Löwdin's projections, O1's p orbital along the axis of Vzz holds 1.53 electrons, and the two across it 1.71 each on average; O2's p orbital along the axis of Vzz holds 1.53 electrons, and the two across it 1.71 each on average; O3's p orbital along the axis of Vzz holds 1.53 electrons, and the two across it 1.71 each on average. These counts move charge from anions to cations, so they compare only between sites with like neighbours, and to about 0.03 electron. In our tests an imbalance of under 0.2 electron followed the gradient poorly.", "At Sr, Rh and Zr, a coarser mesh of k-points may change the gradient by up to a quarter, or by 0.04 × 10²¹ V/m² where it is small.", "The remaining notes are on the crystal's structure and ground state.", "The ground state leaves out spin–orbit coupling, which is strong on Rh, and can change or remove the moments, and with them the order and any gap."]}, "run_times": {"this_property": ["r²SCAN single point with electric field gradients, 2 runs (10 atoms, spin-polarised): 74 s (11×11×11 k-mesh) and 3.5 min (15×15×15 k-mesh) on 16 vCPUs (AMD EPYC).", "r²SCAN single point (10 atoms, 960 k-points, spin-polarised): 96 s on 16 vCPUs (AMD EPYC).", "Together these used 1.7 vCPU-hours."]}}